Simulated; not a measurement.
{"formula": "BaAgAs2", "space_group": "Cmcm", "property": "orbital make-up of the electronic states", "method": {"name": "r²SCAN+rVV10, with Löwdin's projections of the states", "program": "our DFT code", "known_error": "In our tests on 61 crystals, our DFT code and VASP agreed within 0.05 eV on a centre and 1 point on a share nine times in ten, but another choice of orbitals often changes a share by 10 to 60% of itself, and typically moves a centre by 0.1 eV, or by 0.3 for an early metal's d and 0.7 for a metal's p."}, "notes": ["Our DFT code projects the states on free atoms' orbitals, made orthogonal by Löwdin's method, and our own script averages over energy, so counts and shares are approximate.", "A shell's centre is the mean energy of the middle 80% of its filled states, over all its element's atoms, and its marks are the means around their 10% and 90% points. Its count includes its share of the bonds, so a formally empty shell has one too.", "Energies are from the Fermi level, and states are counted down to −12 eV, or −17 for Ba 5p, As 4s and As 4p. A shell may have gaps between its marks, so its centre is a mean and needn't be a level. Weight in a distant band can pull a mark far out, and the centre too.", "Densities of states are of both spins, and are converged to about 5%, except beside narrow peaks and in dips. Those at the Fermi level are averaged over about 0.1 eV, so beside a steep edge they take in its tail.", "The rest of the states lies in shells that aren't named, such as most elements' outer s, or in no orbital, as between the atoms. Most metals' empty p shells aren't projected on, so their neighbours' counts and shares take in part of that weight.", "The empty d shell of Ba is projected on for the shares, and not for the counts.", "The d shell of Ba is wide enough to take in part of the neighbours' states, so its weight at the Fermi level can be too high.", "These states are calculated without spin–orbit coupling, which would split Ba 5p."], "structure": {"cell": {"a": 4.78, "b": 17.68, "c": 4.725}, "sites": [["Ba", "4c", 0, 0.1056, 0.25], ["Ag", "4c", 0, 0.3199, 0.25], ["As", "4c", 0, 0.4694, 0.25], ["As", "4c", 0, 0.75, 0.25]], "relaxed_in": "r²SCAN+rVV10", "starting_structure": "a calculated one from the Open Quantum Materials Database"}, "values": {"filled_shells": {"Ba 5p": {"electrons_per_atom": 6.0, "centre_eV": -13.54, "lower_mark_eV": -13.9, "upper_mark_eV": -12.6}, "Ag 4d": {"electrons_per_atom": 9.8, "centre_eV": -5.09, "lower_mark_eV": -5.8, "upper_mark_eV": -3.6}, "As 4s": {"electrons_per_atom": 1.8, "centre_eV": -10.69, "lower_mark_eV": -12.6, "upper_mark_eV": -5.5}, "As 4p": {"electrons_per_atom": 4.0, "centre_eV": -2.77, "lower_mark_eV": -6.5, "upper_mark_eV": -0.7}}, "states_at_the_fermi_level_per_eV_per_atom": 0.32, "mean_states_per_eV_per_atom_in_ranges_from_the_fermi_level": {"−1.5 to 0 eV": 0.45, "−0.3 to 0 eV": 0.38, "0 to 0.3 eV": 0.3, "0 to 1.5 eV": 0.28}, "shares_at_the_fermi_level_percent": {"As 4p": 70, "Ba 5d": 12, "Ag 4d": 8, "As 4s": 5, "the rest": 5}, "states_at_the_fermi_level_per_eV_per_atom_of_its_element": {"Ba 5d": 0.16, "Ag 4d": 0.1, "As 4s": 0.031, "As 4p": 0.45}}, "ground_state": {"method": "r²SCAN+rVV10", "program": "our DFT code", "energy_above_hull_meV_per_atom": 38, "magnetic_order": "none"}, "notes_on_the_results": {"notes": ["Within 1.5 eV of the Fermi level the density of states, per eV and atom and averaged over about 0.1 eV, is highest (0.57) at the lower end of that range. Within 1.5 eV of the Fermi level it is lowest (0.23) at +0.60 eV."]}, "run_times": {"this_property": ["Our DFT code, r²SCAN+rVV10 single point with density of states, 2 runs (8 atoms, 8×8×8 k-mesh, 14×14×14 k-mesh for the density of states): 40 to 41 s each on 16 vCPUs (AMD EPYC).", "Of these, the runs added for the analysis of the shells (methods run: r²SCAN+rVV10) used 11 vCPU-minutes.", "Of these, the runs added for the analysis of the Fermi level (methods run: r²SCAN+rVV10) used 11 vCPU-minutes.", "A calculation may also rest on runs that weren't added for it."]}}